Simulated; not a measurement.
{"formula": "Mn3Cr3Se8", "space_group": "R-3m", "property": "magnetocrystalline anisotropy and orbital moments", "method": {"name": "r²SCAN with spin–orbit coupling, in the projected form, by second variation, summed by tetrahedra, without the spins' canting", "program": "dft", "known_error": "On 20 ferromagnetic metals in our tests, given their measured structures and orders, it had the measured easy direction for 16 and the anisotropy constant within a factor of two for 10, but another order can reverse its sign. r²SCAN has no unique form for spins that can tilt. On 60 random magnets with small cells, in the DFT code but with smearing, older PAW data and coarser k-meshes, the spin–orbit part in its multicollinear form, which we trust less, differed from the projected form's by a median of 21%, and had the other sign for 6."}, "notes": ["The anisotropy field is 2K/M, the magnetic hardness is √(K/μ₀M²), and the bound on the energy product is for a coercivity as large as that field.", "The anisotropy is for 0 K, and includes the dipolar energy. We haven't tested the orbital moments against measurements.", "An element's sites are numbered as they come in the structure.", "The remaining notes are on the crystal's structure and ground state.", "Without a U, r²SCAN can turn an insulating sulfide or selenide with moments into a metal, as r²SCAN did GaV₄S₈ in our tests, though most such metals had no gap in HSE06 either.", "r²SCAN can give a metal moments that are too large, or that the real one lacks, and can choose the wrong order."], "caution": "The crystal's structure or ground state is in some doubt; see the notes after the results.", "values": {"anisotropy_constant_MJ_per_m3": 0.5, "anisotropy_energy_meV_per_magnetic_atom": 0.16, "easy_axis": "c", "direction_is_clear_of_the_k_point_error": true, "anisotropy_field_T": 1.4, "magnetic_hardness_parameter": 0.91, "bound_on_the_energy_product_kJ_per_m3": 153, "spin_magnetisation_T": 0.88, "orbital_moments_μB": {"spins along c": {"Mn1": 0.016, "Mn2": 0.013, "Cr": -0.002, "Se1": 0.006, "Se2": 0.009}, "spins along a": {"Mn1": 0.016, "Mn2": 0.013, "Cr": -0.003, "Se1": 0.004, "Se2": 0.007}}}, "structure": {"cell": {"a": 7.555, "c": 18.559}, "sites": [["Mn", "3a", 0, 0, 0], ["Mn", "6c", 0, 0, 0.3752], ["Cr", "9d", 0.5, 0, 0.5], ["Se", "6c", 0, 0, 0.2394], ["Se", "18h", 0.1539, 0.8461, 0.0883]], "relaxed_in": "r²SCAN", "starting_structure": "a calculated one from the Alexandria database"}, "ground_state": {"method": "r²SCAN", "program": "dft", "energy_above_hull_meV_per_atom": 13, "magnetic_order": "ferromagnetic"}, "notes_on_the_results": {"notes": ["Spin–orbit coupling is added to the collinear state by second variation. In r²SCAN the spin moments within atomic spheres are Mn1 4.07, Mn2 4.23, Cr 3.05, Se1 −0.09, Se2 −0.08 μB. The magnetic atoms are taken to be those of Mn1, Mn2 and Cr.", "The easy axis is c. Spins at right angles to it, along a, cost 0.160 meV per magnetic atom more, so K = 0.50 MJ/m³, to within about 0.05 from the k-points and how they are summed.", "In meV per magnetic atom, the energy along a less that along c is made of +0.128 from spin–orbit coupling in second variation with smearing, +0.031 from removing the smearing and +0.001 from the dipolar fields between the atoms (without a sample's shape). Half the change in each element's spin–orbit energy is Mn −0.011, Cr −0.005, Se +0.137. That splits what two elements cause together equally between them, and would add up to the first part if second order were exact.", "Orbital moments are means over a site's atoms, projected on orthogonalised (Löwdin) atomic orbitals, in second variation, and positive where parallel to the atom's spin.", "The dipolar part is summed over the spin density of the run without spin–orbit coupling. It leaves out each atom's field on itself, taking an atom to be all the points that lie nearest to it. With touching spheres as the atoms, it would be +0.002 meV per magnetic atom, in place of +0.001.", "In its projected form, r²SCAN sees the spin density only along the direction that is being tested, so a tilt of the spins away from that direction has no exchange field. Symmetry lets the spins cant when they lie along some of these directions. The projected form leaves out the energy of that canting, which can exceed the whole anisotropy, and reverse its sign.", "The finest k-mesh has 1,000 points. The directions' energies are summed on it by tetrahedra, which have no smearing but converge more slowly with the k-mesh. The density, the spin and orbital moments and the elements' shares have a Gaussian smearing of 0.1 eV. The PAW data and the cutoff, of 528 eV, are the defaults of the DFT code.", "The remaining notes are on the crystal's structure and ground state.", "The Mn ions lie on a symmetry axis and, by a rough count from the net moment, may have their d level partly filled, and no run started from a Jahn–Teller distortion that alternates from ion to ion. So r²SCAN could have missed a gap that needs such a distortion, or an order of the orbitals or charges."]}, "run_times": {"this_property": ["r²SCAN single point (14 atoms, 5×5×5 k-mesh, spin-polarised): 27 s on 4 vCPUs (Intel Xeon).", "NumPy and SciPy, dipolar sum over the spin density: 9 s on 4 vCPUs (Intel Xeon).", "r²SCAN single point with force-theorem magnetic anisotropy, continued from the converged state (14 atoms, 5×5×5 k-mesh, 10×10×10 k-mesh for the non-self-consistent bands, spin-polarised): 3.8 min on 4 vCPUs (Intel Xeon).", "Together these used 17 vCPU-minutes."]}}